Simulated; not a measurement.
{"formula": "YPd6Zn5", "space_group": "Cmmm", "property": "plasma frequency and Fermi velocity", "method": {"name": "r²SCAN", "program": "The DFT code and BoltzTraP2 26.3.1", "known_error": "In our tests on 28 metals, its plasma frequencies missed the measured ones by 13% in the median and were mostly too high, most of all in the magnets Fe and FeSn, at 1.7 and 2.6 times the measured."}, "notes": ["BoltzTraP2 interpolated the bands from 1326 irreducible k-points. The sums over the Fermi surface are at 300 K, without spin–orbit coupling. The plasma frequency is Drude's, unscreened. All electrons are taken to have one mean free path λ, which isn't calculated. Correlations that make electrons heavier are left out."], "values": {"plasma_frequency_eV": 4.77, "rms_fermi_velocity_1e5_m_per_s": 6.76, "resistivity_times_mean_free_path_1e-16_ohm_m2": 15.6, "lowest_plasma_frequency_eV": 4.05, "highest_plasma_frequency_eV": 5.84, "resistivity_times_mean_free_path_along_best_axis_1e-16_ohm_m2": 10.8, "resistivity_times_mean_free_path_along_worst_axis_1e-16_ohm_m2": 21.5}, "structure": {"cell": {"a": 4.109, "b": 12.44, "c": 7.089}, "sites": [["Y", "2a", 0, 0, 0], ["Pd", "4l", 0, 0.5, 0.271], ["Pd", "8n", 0, 0.1708, 0.2658], ["Zn", "2d", 0, 0, 0.5], ["Zn", "4i", 0, 0.3213, 0], ["Zn", "4j", 0, 0.3358, 0.5]], "relaxed_in": "r²SCAN", "starting_structure": "a calculated one from the Alexandria database"}, "ground_state": {"method": "r²SCAN", "program": "dft", "energy_above_hull_meV_per_atom": 48, "magnetic_order": "none"}, "notes_on_the_results": {"notes": ["The plasma frequency is 5.84 eV along c, 4.21 along a and 4.05 along b, with a root mean square of 4.77. On their own k-mesh, these sums have 0.29 states per eV and atom at the Fermi level.", "The resistivity times λ is 10.8 × 10⁻¹⁶ Ω m² along c, 18.5 along a and 21.5 along b, with a harmonic mean of 15.6."]}, "run_times": {"this_property": ["r²SCAN single point with band energies, 8 runs (12 atoms, 240 k-points): from 13 s (bands at 83 k-points) to 27 s (bands at 320 k-points) on 16 vCPUs (AMD EPYC), summing to 2.8 min.", "BoltzTraP2, band interpolation and Boltzmann transport, 4 runs (12 atoms, 6 bands): from 7 s (83 irreducible k-points) to 14 s (1,326 irreducible k-points) on 4 vCPUs (Intel Xeon), summing to 37 s.", "Together these used 48 vCPU-minutes."]}}